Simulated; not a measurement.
{"formula": "MnPd12Cu3", "space_group": "P4/mmm", "property": "Bader charges", "method": {"name": "r²SCAN, with Bader's analysis of the density", "program": "our DFT code", "known_error": "In our tests on over 100 crystals, our DFT code's and VASP's mean charges of an element differed by 0.01 e in the median, and by about 0.3 e at most, in perchlorates, where our DFT code's match a calculation with all the electrons."}, "notes": ["Sites are numbered by element in the order of the structure's list, and are given only where an element's atoms differ by 0.05 e or more.", "A Bader charge is not an oxidation state: in a salt it's usually smaller, and in an alloy it also counts how the atoms share the space.", "Our own script averages the atoms' charges, and gives any maximum of the density on a bond between two like atoms of a non-metal or metalloid to those atoms.", "Electrons between the atoms, as in an electride, count as an atom's unless the density has a maximum there.", "The remaining notes are on the crystal's structure and ground state.", "r²SCAN can give a metal moments that are too large, or that the real one lacks, and can choose the wrong order."], "values": {"mean_charges_e": {"Mn": 0.99, "Pd": -0.16, "Cu": 0.31}, "charges_of_unlike_sites_e": {"Pd1": -0.31, "Pd2": -0.1, "Pd3": -0.11, "Pd4": -0.21, "Pd5": -0.11}, "mean_basin_volumes_Å3": {"Mn": 10.6, "Pd": 15.4, "Cu": 11.2}}, "structure": {"cell": {"a": 3.86, "c": 15.366}, "sites": [["Mn", "1a", 0, 0, 0], ["Pd", "1c", 0.5, 0.5, 0], ["Pd", "1d", 0.5, 0.5, 0.5], ["Pd", "2h", 0.5, 0.5, 0.2521], ["Pd", "4i", 0, 0.5, 0.128], ["Pd", "4i", 0, 0.5, 0.3764], ["Cu", "1b", 0, 0, 0.5], ["Cu", "2g", 0, 0, 0.2528]], "relaxed_in": "r²SCAN", "starting_structure": "a calculated one from the Alexandria database"}, "ground_state": {"method": "r²SCAN", "program": "our DFT code", "energy_above_hull_meV_per_atom": 8, "magnetic_order": "antiferromagnetic"}, "run_times": {"this_property": ["Our DFT code, r²SCAN single point with Bader charges (32 atoms, 576 k-points, spin-polarised): 10 min on 16 vCPUs (Intel Xeon)."]}}